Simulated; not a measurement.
{"material": "PdSi on Cd₂SeTe(001)", "family": "semiconductors under one contact", "design": {"semiconductor": "Cd2SeTe", "face": "(001)", "contact": "PdSi"}, "name": "PdSi on Cd₂SeTe(001)", "semiconductor": "Cd2SeTe", "semiconductor_face": "(001)", "contact": "PdSi", "contact_structure": "MnP type", "contact_space_group": "Pnma", "spin": "none, so any magnetic order is left out", "terminating_element": null, "segregated_element": null, "method": "Periodic cells of alternating semiconductor and contact, each with two interfaces and its own orientation of the contact, which takes the strain. The learned potential PET-MAD chose each cell's endings and arrangement. Our DFT code then relaxed all but the semiconductor's middle in r²SCAN (PAW, 480 eV). A barrier joins r²SCAN's Fermi level to the bulk's HSE06 band edges through the electrostatic potential in that middle, with spin–orbit coupling in the valence edge. It and the interface energy are means of the cell's two interfaces. The interface energy is against the bulk semiconductor and the strained contact, whose strain energy is the learned potential's, at the chemical potentials given, which are in the middle of any range that is left free, and against the pure element for any added atoms. That with no reservoir has each cell at the potentials that favour it least, of those that the two crystals allow with the difference between the two mixed elements held as given. A relaxation has settled once its forces are under 0.12 eV/Å and the next step promises under 0.03 eV, or once they are under 0.35 eV/Å and two steps have gained under 0.03 eV.", "check_against_measurements": {"summary": "The calculated electron barriers were compared with 84 published values, for cleanly laid metals and a few silicides on 16 semiconductors, and their difference between two semiconductors under one contact was 0.42 eV off (root mean square), or 0.38 eV without two partly finished cases. Diamond, SiC, GaN and ZnO were then set aside, as their barriers had been 0.6 to 1.2 eV off in separate checks of changing the contact, and on the other eleven it was 0.30 eV off, against 0.58 eV for predicting none, with barriers that were 0.16 eV too low on average, and nearly 0.4 eV on ZnS, ZnTe and CdTe. The difference between two contacts on one III–V crystal was worse than predicting none, and so was that between two nitrides or other such compounds on Si or Ge. On Ge, counting a later comparison, six of the seven contacts that were calculated under 0.35 eV measure 0.49 to 0.60. The ordered alloys, InAs, GaSb, AlSb, AlP, BP, BAs, BeTe, CdSe, the polar faces of CdS, compound contacts on any of these but Si and Ge, hole barriers, interface energies and the effect of changing the face are unchecked.", "properties": {"electron barrier": {"bar": "missed, with an error in a change of 0.42 eV, against a bar of 0.40 and 1.50 for predicting no change, once two partly finished cases are counted", "least_change_taken_as_resolved": "0.45 eV"}}, "failed": {"a barrier's change between two contacts on one III–V crystal": "an error in a change of 0.22 eV, against a bar of 0.40 and 0.17 for predicting no change", "a barrier's change between two nitrides or other such compounds on Si or Ge": "an error in a change of 0.36 eV, against a bar of 0.40 and 0.26 for predicting no change"}}, "notes": ["with one cell, the barrier is that of the arrangement found, and another search could give a different one", "every interface is clean and at 0 K; the search lets the outer 3 to 4 Å of each crystal mix, which for a reactive metal can take up most or all of the contact, as that may be only 11 Å thick", "the search is short and can miss the lowest arrangement, and the barriers have no image lowering or band bending", "the k-mesh is shifted to leave out the zone's centre, so states at a band's very edge aren't sampled; a negative barrier means that the Fermi level lies in the band, and its size is rough", "VASP supplied the band edges' small steps from the k-mesh to the true extrema, and the spin–orbit shift", "the two mixed elements' chemical potentials differ as the energies of formation of CdSe and CdTe do, or as nearly as the contact allows", "Cd₂SeTe is an ordered crystal, which stands for the alloy with equal parts", "a parent compound's calculated gap is 0.2 to 0.4 eV too narrow, so this crystal's is probably narrower than the real alloy's"], "caution": "Some of these results are doubtful; see the notes after them.", "electron_barrier_eV": 0.05, "hole_barrier_eV": 1.05, "hse06_band_gap_eV": 1.1, "interface_energy_J_per_m2": 0.48, "interface_energy_with_no_reservoir_J_per_m2": 1.01, "values_are": "means over the cells", "cells_without_a_result": 0, "barrier_standard_error_eV": 0.14, "barrier_standard_error_is": "from the 0.14 eV by which such a contact's cells usually scatter", "chemical_potentials_against_the_elements_eV": {"Cd": -0.55, "Se": -0.95, "Te": -0.55, "Pd": -0.51, "Si": -0.51}, "cells": [{"contact_face": "(110)", "contact_strains_percent": [3.8, -3.0], "area_angstrom2": 40.5, "formula": "Cd16Pd20Se8Si17Te10", "electron_barrier_eV": 0.05, "hole_barrier_eV": 1.05, "interface_energy_J_per_m2": 0.48, "k_mesh": [4, 4, 1], "largest_force_eV_per_angstrom": 0.064, "relaxation_settled": true, "thickest_mixed_layer_angstrom": 0.0, "contact_atoms": 37, "contact_atoms_over_3.6_angstrom_from_the_semiconductors": 28, "structure_from_the_learned_potential": {"lattice_angstrom": [[4.5, 4.501, 0.0], [-4.5, 4.501, 0.0], [-0.267, 3.153, 41.11]], "species": ["Pd", "Pd", "Si", "Si", "Pd", "Pd", "Si", "Pd", "Pd", "Te", "Te", "Cd", "Cd", "Se", "Se", "Cd", "Cd", "Te", "Te", "Cd", "Cd", "Se", "Se", "Cd", "Cd", "Te", "Te", "Cd", "Cd", "Se", "Se", "Cd", "Cd", "Te", "Te", "Cd", "Cd", "Se", "Se", "Cd", "Cd", "Te", "Te", "Pd", "Pd", "Si", "Si", "Pd", "Pd", "Si", "Si", "Pd", "Pd", "Si", "Si", "Pd", "Pd", "Si", "Si", "Pd", "Pd", "Si", "Si", "Pd", "Pd", "Si", "Si", "Pd", "Pd", "Si", "Si"], "cartesian_positions_angstrom": [[-3.271, 3.435, -15.136], [1.212, 3.363, -15.169], [-2.203, 5.636, -14.556], [-1.027, 3.369, -14.146], [0.091, 5.552, -13.776], [-0.019, 1.162, -13.797], [2.356, 4.512, -13.291], [2.27, 2.322, -12.469], [2.284, 6.709, -12.444], [0.014, 6.809, -11.051], [0.026, 2.314, -10.957], [-0.005, 0.066, -9.273], [-0.014, 4.609, -9.278], [2.242, 4.502, -7.814], [-2.257, 4.501, -7.808], [-2.25, 6.751, -6.324], [2.25, 6.751, -6.324], [0.0, 6.751, -4.631], [0.0, 2.25, -4.631], [0.0, 0.0, -2.94], [0.0, 4.501, -2.94], [2.25, 4.501, -1.47], [-2.25, 4.501, -1.47], [-2.25, 6.751, 0.0], [2.25, 6.751, 0.0], [0.0, 6.751, 1.693], [0.0, 2.25, 1.693], [0.0, 0.0, 3.384], [0.0, 4.501, 3.384], [2.25, 4.501, 4.854], [-2.25, 4.501, 4.854], [-2.25, 6.751, 6.324], [2.25, 6.751, 6.324], [-0.002, 6.742, 8.035], [-0.001, 2.247, 8.013], [-4.481, 4.508, 9.693], [-0.026, 4.476, 9.707], [2.25, 4.518, 11.169], [-2.26, 4.492, 11.229], [-2.113, 6.799, 12.613], [2.131, 6.727, 12.691], [0.029, 2.198, 14.21], [-0.033, 6.6, 14.535], [4.322, 4.421, 15.975], [-0.434, 4.289, 16.043], [-2.621, 3.365, 16.573], [-0.295, 2.096, 16.947], [2.02, 5.545, 17.474], [-2.583, 5.565, 17.576], [3.08, 3.316, 17.741], [-0.283, 5.491, 18.211], [0.807, 3.311, 18.801], [0.827, 7.713, 18.88], [-1.433, 2.158, 19.354], [0.856, 1.008, 19.78], [3.114, 4.365, 20.232], [-1.404, 4.425, 20.234], [-0.307, 6.64, 20.762], [0.87, 4.327, 21.174], [1.997, 6.587, 21.664], [1.969, 2.101, 21.73], [-0.29, 0.975, 22.191], [-2.474, 4.316, 22.634], [-0.204, 7.703, 23.133], [-0.242, 3.223, 23.129], [0.892, 5.47, 23.614], [2.043, 3.174, 24.093], [3.176, 5.395, 24.578], [-1.368, 5.438, 24.53], [-3.617, 4.323, 25.114], [-1.254, 3.151, 25.495]]}, "structure_relaxed_in_r2scan": {"lattice_angstrom": [[4.5, 4.501, 0.0], [-4.5, 4.501, 0.0], [-0.266, 3.13, 41.117]], "species": ["Pd", "Pd", "Si", "Si", "Pd", "Pd", "Si", "Pd", "Pd", "Te", "Te", "Cd", "Cd", "Se", "Se", "Cd", "Cd", "Te", "Te", "Cd", "Cd", "Se", "Se", "Cd", "Cd", "Te", "Te", "Cd", "Cd", "Se", "Se", "Cd", "Cd", "Te", "Te", "Cd", "Cd", "Se", "Se", "Cd", "Cd", "Te", "Te", "Pd", "Pd", "Si", "Si", "Pd", "Pd", "Si", "Si", "Pd", "Pd", "Si", "Si", "Pd", "Pd", "Si", "Si", "Pd", "Pd", "Si", "Si", "Pd", "Pd", "Si", "Si", "Pd", "Pd", "Si", "Si"], "cartesian_positions_angstrom": [[-3.25, 3.445, -15.13], [1.246, 3.391, -15.127], [-2.21, 5.636, -14.513], [-1.014, 3.393, -14.149], [0.087, 5.582, -13.754], [-0.006, 1.18, -13.768], [2.376, 4.536, -13.231], [2.261, 2.348, -12.444], [2.302, 6.744, -12.426], [0.024, 6.777, -11.06], [0.023, 2.278, -10.929], [-0.013, 0.03, -9.259], [-0.021, 4.589, -9.272], [2.237, 4.495, -7.796], [-2.262, 4.496, -7.793], [-2.25, 6.751, -6.324], [2.25, 6.751, -6.324], [0.0, 6.751, -4.631], [0.0, 2.25, -4.631], [0.0, 0.0, -2.94], [0.0, 4.501, -2.94], [2.25, 4.501, -1.47], [-2.25, 4.501, -1.47], [-2.25, 6.751, 0.0], [2.25, 6.751, 0.0], [0.0, 6.751, 1.693], [0.0, 2.25, 1.693], [0.0, 0.0, 3.384], [0.0, 4.501, 3.384], [2.25, 4.501, 4.854], [-2.25, 4.501, 4.854], [-2.25, 6.751, 6.324], [2.25, 6.751, 6.324], [-0.002, 6.74, 8.025], [-0.0, 2.245, 8.005], [-4.491, 4.506, 9.704], [-0.032, 4.475, 9.715], [2.242, 4.516, 11.147], [-2.265, 4.485, 11.201], [-2.11, 6.793, 12.603], [2.136, 6.732, 12.695], [0.035, 2.177, 14.183], [-0.037, 6.577, 14.499], [4.325, 4.379, 15.96], [-0.385, 4.285, 16.042], [-2.592, 3.383, 16.577], [-0.298, 2.063, 16.891], [2.027, 5.563, 17.46], [-2.602, 5.57, 17.593], [3.036, 3.326, 17.725], [-0.294, 5.534, 18.175], [0.746, 3.335, 18.756], [0.793, 7.742, 18.871], [-1.48, 2.2, 19.34], [0.854, 1.05, 19.762], [3.098, 4.401, 20.206], [-1.427, 4.473, 20.224], [-0.33, 6.682, 20.771], [0.858, 4.297, 21.122], [1.98, 6.583, 21.652], [1.956, 2.086, 21.77], [-0.332, 0.983, 22.22], [-2.422, 4.301, 22.646], [-0.167, 7.706, 23.129], [-0.207, 3.237, 23.144], [0.922, 5.494, 23.668], [2.082, 3.136, 24.104], [3.193, 5.363, 24.589], [-1.324, 5.41, 24.571], [-3.591, 4.304, 25.14], [-1.221, 3.114, 25.532]]}}], "notes_on_the_results": {"notes": ["in cell 1 the two interfaces together are rich in the semiconductor's anions, as the search could choose among a face's endings and add atoms; a real contact with fewer to draw on could have another barrier", "at electron barriers under 0.14 eV the Fermi level is inside r²SCAN's own conduction band, whose electrons may hold the barrier up", "the search could add or remove atoms at the chemical potentials given, as if from a reservoir, and the interface energy includes what that gained; had the two crystals been their only source, with pure elements left over or the alloy's proportions shifted, the same cells would give 1.01 J/m², or less if those elements reacted in turn", "along (001) this ordered alloy is a stack of pure planes, and the search tried only three of each face's four endings, so which parent compound's layer meets the contact, and a surplus of up to a plane, may come from that limit or from only a slight preference"]}, "run_times": ["structure search with the learned potential PET-MAD, 2 runs (71 to 160 atoms): 382 to 792 s each on 16 vCPUs (AMD EPYC, Intel Xeon).", "r²SCAN relaxation in our DFT code (71 atoms): 46 s on 16 vCPUs (AMD EPYC).", "r²SCAN single point in our DFT code (71 atoms): 150 s on 16 vCPUs (AMD EPYC)."]}